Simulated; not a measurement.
{"formula": "SrTi4O8", "space_group": "P-1", "property": "quasiparticle band gap", "method": {"name": "G₀W₀ from HSE06, without phonons or spin–orbit coupling, but for the values that name the coupling", "program": "VASP 6.6.1", "known_error": "In our tests on 15 magnetic insulators of 3d metals, G₀W₀ from HSE06 was within 0.45 eV of the measured gap, mostly an optical one, in five of divalent manganese, and 0.8 to 1.8 eV too wide in the others, but in one more, which r²SCAN leaves nearly without a gap, it was 1.1 eV too narrow."}, "notes": ["The d orbitals of Ti are filled as in the ground state, but neither HSE06 nor G₀W₀ has a U.", "HSE06 can hold up moments and open a false gap in a compound that is really a metal, as many with one d electron or a mixed valence are.", "VASP gives the quasiparticle levels, in the ground state's magnetic order, and our own scripts extrapolate them in k-points and basis and interpolate them between k-points.", "Coordinates of k are in the reciprocal axes of the conventional cell.", "The remaining notes are on the crystal's structure and ground state.", "r²SCAN+U can choose the wrong magnetic order, or give one to a crystal that really has none.", "A U can give moments to a compound with one d electron that really has none, as it does the metal SrVO₃, and VO₂, whose ions really pair.", "With a U, an order of the d orbitals can distort a crystal far more than it really does."], "values": {"band_gap_eV": 2.2, "gap_type": "indirect, but nearly direct", "valence_top_at": "zone-boundary point k = (0.5, 0, −0.5)", "conduction_bottom_at": "Γ", "least_direct_gap_eV": 2.29, "least_direct_gap_at": "zone-boundary point k = (0.5, 0, 0)", "numerical_error_eV": 0.13, "band_gap_with_spin_orbit_eV": 2.2, "band_gap_in_HSE06_eV": 1.6, "quasiparticle_weight_at_valence_top": 0.73, "quasiparticle_weight_at_conduction_bottom": 0.76}, "structure": {"cell": {"a": 6.006, "b": 6.022, "c": 6.625, "alpha": 63.21, "beta": 78.73, "gamma": 60.62}, "sites": [["Sr", "1a", 0, 0, 0], ["Ti", "2i", 0.0101, 0.7191, 0.553], ["Ti", "2i", 0.4984, 0.2485, 0.5053], ["O", "2i", 0.155, 0.3245, 0.6807], ["O", "2i", 0.1575, 0.8432, 0.6777], ["O", "2i", 0.3058, 0.6842, 0.342], ["O", "2i", 0.319, 0.1868, 0.328]], "relaxed_in": "r²SCAN+U (U = 1.4 eV on Ti)", "starting_structure": "a calculated one from the Alexandria database"}, "ground_state": {"method": "r²SCAN+U", "program": "our DFT code", "energy_above_hull_meV_per_atom": 78, "band_gap_eV": 0.85, "magnetic_order": "antiferromagnetic"}, "notes_on_the_results": {"notes": ["By their charge within the atoms' spheres, the states at the top are 74% Ti d and 11% O p, and those at the bottom 67% Ti d. In these runs HSE06's own gap is 1.60 eV. The electrons' permittivity ε∞, in the RPA on HSE06's orbitals, is 3.3 on the finest mesh. The quasiparticles' weights Z are 0.73 at the top and 0.76 at the bottom.", "Convergence: meshes of 4 and 8 k-points, with the screening and the empty bands cut off at 100 eV, put the two edge states 2.11 eV apart. Extrapolating the mesh changes that by +0.01 eV, and extrapolating the basis by +0.07 eV. These steps are numerical, and only their sum is G₀W₀'s gap. The basis's effect was found by G₀W₀ from r²SCAN+U on a coarse mesh, with cutoffs of up to 320 eV, and carried to these states by a fit on their orbitals. The gap's numerical error is about ±0.13 eV, mostly from the basis.", "With spin–orbit coupling and the spins along c, the gap is 2.20 eV. The shifts are those of like states in self-consistent r²SCAN+U, at the edges' k-points and others near them in energy. That run has a U of 4 eV, starts from the collinear filling of the d orbitals, and tries no other.", "The remaining notes are on the crystal's structure and ground state.", "The crystal's relaxation began in space group C2/m with 13 atoms in the primitive cell, and didn't keep that symmetry.", "Against the structure on which the magnetic orders were first compared, the lowest one's relaxation shifts atoms by up to 0.07 Å."]}, "run_times": {"this_property": ["Our DFT code, r²SCAN+U single point with band energies (13 atoms, 6×6×6 k-mesh, bands at 1 k-point, spin-polarised): 23 s on 16 vCPUs (AMD EPYC)."]}}